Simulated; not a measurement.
{"formula": "Ca3PuBr8", "space_group": "R-3m", "property": "relaxed structure and formation energy", "method": {"name": "r²SCAN+rVV10", "program": "dft", "known_error": "On compounds of Pa to Cm in our tests, with or without rVV10, it missed over 50 measured formation enthalpies by 0.07 to 0.08 eV per atom and 147 volumes by 2.2% on average."}, "notes": ["A learned potential took the relaxation's first steps, and DFT finished it. No distortion of lower symmetry was looked for, except any that an order of spins or orbitals brings, so the crystal may be unstable against one.", "The values with spin–orbit coupling rest on a further run, with no atom moved and the spins started along c. All the others leave it out. With Pa to Cm we haven't tested the coupling's effect on the formation energy against measurement, and it can differ much between functionals and between programs.", "The hull is built from a list of measured and predicted phases of these elements, in the same method. Most of those were relaxed by a learned potential and then loosely by DFT, which in a few left the potential's cell as it was.", "In our tests the cohesive energies of Th to Cm missed by up to 1 eV per atom.", "The density takes Pu's mass number as 244.", "A label such as Br1 counts that element's sites, in the structure's order.", "The formation energy is relative to fcc Ca, distorted δ-Pu (not its usual form, antiferromagnetic in r²SCAN+rVV10, unlike the real metal) and solid Br₂.", "Our list of phases has no other structure of this formula, so none was compared.", "A partly filled 5f shell has several states in r²SCAN, and a calculation can end in one that is up to 0.1 eV per atom above the lowest, with another gap and another ranking of the magnetic orders. In our tests, r²SCAN put plutonium's dihalides, Pu₂Cl₅ and Pu₂Br₅ 50 to 150 meV per atom below mixtures of the metal and the trihalide. That is doubtful, since a study of the phase diagram of Pu and PuCl₃ found no lower chloride (Los Alamos report LADC-5728).", "The moments on plutonium are the spins alone, without the orbital moment, which opposes the spin and is usually as large or larger. The real moments on plutonium, and their order, may be quite different, or they may vanish. With five 5f electrons plutonium's real moment is about 1 μB at most, and with six it is zero, so a larger spin here doesn't mean a larger real moment.", "Plutonium has no stable isotope, so this crystal is radioactive.", "With spin–orbit coupling a gap in r²SCAN+rVV10 is usually too narrow, so it needn't be nearer the real one than the gap without.", "r²SCAN+rVV10 can choose the wrong magnetic order, or give one to a crystal that really has none."], "caution": "Some of these results are doubtful; see the notes after them.", "values": {"formation_energy_eV_per_atom": -2.155, "energy_above_hull_meV_per_atom": 23, "cohesive_energy_eV_per_atom": 4.01, "band_gap_eV": 0.38, "gap_is_direct": true, "least_direct_gap_eV": 0.38, "density_g_per_cm3": 4.23, "volume_Å3_per_atom": 32.84, "magnetic_order": "ferromagnetic", "kind_of_order_is_decided_in_this_method": false, "net_moment_μB_per_formula_unit": 6.0, "formation_energy_with_spin_orbit_eV_per_atom": -2.122, "band_gap_with_spin_orbit_eV": 0.0, "dimensions_of_bonding": 2, "is_polar": false, "nearest_neighbours_Å": {"Ca–Br": 2.89, "Pu–Br": 3.0}, "neighbours": {"Ca": "6 Br (4 at 2.89 and 2 at 2.92 Å) [CaBr₆ octahedron, angles 85 to 95°]", "Pu": "6 Br at 3.00 Å [PuBr₆ octahedron, angles 85 to 95°]", "Br1": "3 Ca at 2.92 Å", "Br2": "2 Ca at 2.89 Å and 1 Pu at 3.00 Å"}, "lowest_mixture_of_other_formulas": [{"formula": "CaBr2", "space_group": "R-3m", "share_of_atoms": 0.75, "formation_energy_eV_per_atom": -2.298, "structure_is_from": "Alexandria"}, {"formula": "Pu3Br7", "space_group": "P6_3mc", "share_of_atoms": 0.238, "formation_energy_eV_per_atom": -1.907, "structure_is_from": "Alexandria"}, {"formula": "Pu", "share_of_atoms": 0.012}], "energy_above_that_mixture_meV_per_atom": 23}, "structure": {"cell": {"a": 8.582, "c": 18.539}, "sites": [["Ca", "9d", 0.5, 0, 0.5], ["Pu", "3b", 0, 0, 0.5], ["Br", "6c", 0, 0, 0.2502], ["Br", "18h", 0.1612, 0.8388, 0.0826]], "relaxed_in": "r²SCAN+rVV10", "before_relaxation": {"source": "a calculated one from the Alexandria database", "space_group": "R-3m", "cell": {"a": 8.653, "c": 20.617}, "sites": [["Ca", "9d", 0.5, 0, 0.5], ["Pu", "3b", 0, 0, 0.5], ["Br", "6c", 0, 0, 0.2419], ["Br", "18h", 0.1626, 0.8374, 0.09]]}}, "notes_on_the_results": {"notes": ["Through its 6 Br, Ca shares edges with 4 Ca and 2 Pu. Through its 6 Br, Pu shares edges with 6 Ca.", "The strongest bonds, judged by their lengths, form layers, and the shortest contact between those is Br–Br at 3.89 Å.", "The CaBr₂ in the mixture lies 7 meV per atom below a measured form, which is in space group Pnnm (COD 4031227).", "The magnetic order is undecided, since the lowest states are too close to rank with confidence. The spins lie 7.9 Å or more apart and hardly couple, so they would be paramagnetic at all but the lowest temperatures.", "The gap depends on the order: in r²SCAN+rVV10 and on the same k-points, another state, with opposed spins and no net moment, has a gap that is 0.11 eV wider.", "The band gap is direct, at Γ. Both edges of the gap belong to the majority spin. r²SCAN puts the filled 5f levels of plutonium too high and the empty ones too low, so the real gap may be much wider than r²SCAN's, as it was by 1.5 to 2 eV in our tests of three dioxides.", "With spin–orbit coupling any gap is at most 0.04 eV."]}, "run_times": {"relaxation_and_ground_state": ["The learned potential PET-OMat, first guess at the structure, which DFT may not use (12 atoms): 7 s on 4 vCPUs (Intel Xeon).", "r²SCAN+rVV10 single point, 3 runs (12 atoms, spin-polarised): from 31 s (4×4×4 k-mesh, light settings) to 93 s (3×3×3 k-mesh) on 4 vCPUs (Intel Xeon), summing to 3.2 min.", "r²SCAN+rVV10 single point, 6 runs (spin-polarised): from 22 s (12 atoms, 128 k-points) to 63 s (24 atoms, 32 k-points, light settings) on 16 vCPUs, summing to 4.1 min.", "r²SCAN+rVV10 relaxation, 4 runs (spin-polarised): from 51 s (12 atoms, 4×4×4 k-mesh, 2 steps) to 3.3 min (12 atoms, 50 k-points, 10 steps) on 16 vCPUs (Intel Xeon), summing to 8.6 min.", "r²SCAN+rVV10 single point with band energies, 3 runs (12 atoms, spin-polarised): from 22 s (50 k-points, bands at 13 k-points) to 81 s (98 k-points, bands at 60 k-points) on 16 vCPUs, summing to 2.5 min.", "r²SCAN+rVV10+SOC single point with band energies (12 atoms, 50 k-points, bands at 13 k-points): 3.8 min on 16 vCPUs (Intel Xeon).", "Together these used 5.3 vCPU-hours."]}}